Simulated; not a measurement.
{"formula": "Pd6Cu2Ag", "space_group": "P-6m2", "property": "relaxed structure and formation energy", "method": {"name": "r²SCAN", "program": "dft", "known_error": "On alloys and other crystals with few anions or none in our tests, it missed measured formation enthalpies by 0.05 eV per atom and volumes by 1.5% on average. Its competing phases and elements may have used any of our builds. Put on one zero, their energies agreed within 0.13 meV per atom in nine of ten, but about one magnetic run in fifty ended in another state."}, "notes": ["A learned potential took the relaxation's first steps, and DFT finished it. No distortion of lower symmetry was looked for, except any that an order of spins or orbitals brings, so the crystal may be unstable against one.", "The hull is built from a list of measured and predicted phases of these elements, in the same method. Most of those were relaxed by a learned potential and then loosely by DFT, which in a few left the potential's cell as it was.", "In our tests the cohesive energies of 22 transition metals missed by 0.4 eV per atom on average, and a compound carries its elements' errors in proportion.", "The states at the Fermi level are averaged over about 0.1 eV.", "A label such as Pd1 counts that element's sites, in the structure's order.", "The formation energy is relative to fcc Pd (ferromagnetic in r²SCAN, unlike the real metal; the moments lower that metal by about 10 meV per Pd atom), fcc Cu and fcc Ag.", "Our list of phases has no other structure of this formula, so none was compared."], "values": {"formation_energy_eV_per_atom": 0.002, "energy_above_hull_meV_per_atom": 74, "cohesive_energy_eV_per_atom": 3.92, "band_gap_eV": 0.0, "states_at_fermi_level_per_eV_per_atom": 1.02, "unenhanced_sommerfeld_coefficient_mJ_per_K2_per_mol_of_atoms": 2.41, "density_g_per_cm3": 10.99, "volume_Å3_per_atom": 14.66, "magnetic_order": "none", "dimensions_of_bonding": 3, "is_polar": false, "nearest_neighbours_Å": {"Pd–Cu": 2.61, "Pd–Pd": 2.64, "Ag–Ag": 2.73}, "neighbours": {"Pd1": "3 Cu at 2.61 Å and 9 Pd (6 at 2.73 and 3 at 2.82 Å) [anticuboctahedron]", "Pd2": "3 Cu at 2.61 Å and 7 Pd (1 at 2.64 and 6 at 2.73 Å)", "Pd3": "9 Pd (6 at 2.73 and 3 at 2.82 Å) and 3 Ag at 2.86 Å [anticuboctahedron]", "Cu": "6 Pd at 2.61 Å and 6 Cu at 2.73 Å [anticuboctahedron]", "Ag": "6 Ag at 2.73 Å and 6 Pd at 2.86 Å [anticuboctahedron]"}, "lowest_mixture_of_other_formulas": [{"formula": "PdCu", "space_group": "Pm-3m", "share_of_atoms": 0.444, "formation_energy_eV_per_atom": -0.124, "structure_is_from": "the Materials Project"}, {"formula": "Pd", "share_of_atoms": 0.333}, {"formula": "PdAg", "space_group": "R-3m", "share_of_atoms": 0.222, "formation_energy_eV_per_atom": -0.076, "structure_is_from": "the Materials Project"}], "energy_above_that_mixture_meV_per_atom": 74}, "structure": {"cell": {"a": 2.732, "c": 20.412}, "sites": [["Pd", "2g", 0, 0, 0.2312], ["Pd", "2g", 0, 0, 0.4352], ["Pd", "2h", "1/3", "2/3", 0.1166], ["Cu", "2h", "1/3", "2/3", 0.3333], ["Ag", "1a", 0, 0, 0]], "relaxed_in": "r²SCAN", "before_relaxation": {"source": "a calculated one from the Alexandria database", "space_group": "P-6m2", "cell": {"a": 2.76, "c": 20.745}, "sites": [["Pd", "2g", 0, 0, 0.2307], ["Pd", "2g", 0, 0, 0.4354], ["Pd", "2h", "1/3", "2/3", 0.1166], ["Cu", "2h", "1/3", "2/3", 0.3332], ["Ag", "1a", 0, 0, 0]]}}, "notes_on_the_results": {"notes": ["Weak moments appear on a coarse mesh of k-points, but not on the finest."]}, "run_times": {"relaxation_and_ground_state": ["The learned potential PET-MAD, first guess at the structure, which DFT may not use (9 atoms): 12 s on 4 vCPUs (Intel Xeon).", "r²SCAN single point, 16 runs (9 atoms): from 17 s (338 k-points, spin-polarised, light settings) to 2.4 min (972 k-points, spin-polarised) on 4 vCPUs, summing to 15 min.", "r²SCAN single point, 3 runs (18 atoms, 196 k-points, spin-polarised, light settings): 41 to 70 s each on 16 vCPUs, summing to 2.8 min.", "r²SCAN relaxation, 2 runs (9 atoms): 20 s (972 k-points, 5 steps) and 26 s (392 k-points, spin-polarised, 4 steps) on 16 vCPUs (Intel Xeon).", "r²SCAN single point with band energies (9 atoms, 392 k-points, bands at 183 k-points): 17 s on 16 vCPUs (Intel Xeon).", "Together these used 2.0 vCPU-hours."]}}